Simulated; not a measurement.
{"formula": "In4Sn3", "space_group": "R-3m", "property": "Mössbauer parameters", "of": {"nucleus": "119Sn"}, "method": {"name": "r²SCAN", "program": "dft", "known_error": "In our tests its isomer shifts missed 27 measured ones by 0.12 mm/s on average, and its splittings were typically a quarter off, and too large for tin(II)."}, "notes": ["The parameters are for atoms at rest. Velocities are for the γ ray of 23.87 keV. The splitting has the sign of eQVzz, for the excited level's tabulated quadrupole moment Q of −132 mb (Stone, IAEA, INDC(NDS)-0833, 2021). A site's number counts its element's sites in the structure's order.", "The isomer shift is against CaSnO₃ or SnO₂, from the density at the nucleus by a straight line that is fitted to the measured shifts of 27 sites. How well it ranks similar crystals hasn't been tested.", "Spin–orbit coupling is left out, which can move the gradients at and beside In and Sn. In our tests it moved some heavy elements' by next to nothing, and Bi's in Bi₂Se₃ by over half.", "The remaining notes are on the crystal's structure and ground state.", "r²SCAN puts grey tin, the reference for Sn, about 0.1 eV per atom too far below white tin, the metal (against the real difference in Mehl et al., arXiv:2010.07168). So a metal's formation energy can be about 0.1 eV too high for each Sn atom, as our fit to measured intermetallics also finds, with a wide scatter. That changes its energy above the hull only where elemental Sn is a competing phase."], "structure": {"cell": {"a": 4.4, "c": 35.851}, "sites": [["In", "6c", 0, 0, 0.2888], ["In", "6c", 0, 0, 0.4283], ["Sn", "3a", 0, 0, 0], ["Sn", "6c", 0, 0, 0.1452]], "relaxed_in": "r²SCAN", "starting_structure": "a calculated one from the Alexandria database"}, "values": {"sites": {"Sn1": {"isomer_shift_mm_per_s": 2.34, "quadrupole_splitting_mm_per_s": -0.47, "Vzz_1e21_V_per_m2": 5.62, "asymmetry": 0, "Vzz_axis": "along c"}, "Sn2": {"isomer_shift_mm_per_s": 2.35, "quadrupole_splitting_mm_per_s": -0.28, "Vzz_1e21_V_per_m2": 3.4, "asymmetry": 0, "Vzz_axis": "along c"}}, "mean_isomer_shift_mm_per_s": 2.35}, "ground_state": {"method": "r²SCAN", "program": "dft", "energy_above_hull_meV_per_atom": 74, "magnetic_order": "none"}, "notes_on_the_results": {"notes": ["At Sn2, a coarser mesh of k-points changes the quadrupole splitting by 0.02 mm/s.", "By Löwdin's projections, Sn1's valence shell holds 1.38 s and 2.56 p electrons, of which the p orbital along the axis of Vzz holds 0.81 electrons, and the two across it 0.88 each on average; Sn2's valence shell holds 1.45 s and 2.52 p electrons, of which the p orbital along the axis of Vzz holds 0.82 electrons, and the two across it 0.85 each on average. These counts move charge from anions to cations, so they compare only between sites with like neighbours, and to about 0.03 electron. In our tests an imbalance of under 0.2 electron followed the gradient poorly. In a few test crystals an s electron was worth about +3.6 mm/s of shift, and a p electron −0.4."]}, "run_times": {"this_property": ["r²SCAN single point with electric field gradients (7 atoms, 2,700 k-points): 19 s on 16 vCPUs (Intel Xeon).", "r²SCAN single point with electric field gradients (7 atoms, 1,024 k-points): 26 s on 4 vCPUs (Intel Xeon).", "r²SCAN single point (7 atoms, 578 k-points): 37 s on 4 vCPUs (Intel Xeon).", "Together these used 9.3 vCPU-minutes."]}}